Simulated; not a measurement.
{"formula": "Ca2LaZn6", "space_group": "P6/mmm", "property": "optical response and colour of a metal", "method": {"name": "r²SCAN", "program": "dft", "known_error": "In our tests on 21 metals, its reflectance near 633 nm missed the measured one by 4 percentage points in the median, but by 19 to 28 in copper, TiN and AuAl₂, and in an earlier test by 38 in VN."}, "notes": ["The spectrum is that of independent particles, without local fields or spin–orbit coupling. The free electrons' damping isn't calculated, but taken as 0.1 eV. The transitions between bands are smeared by 0.1 eV, and their lifetimes, which would smooth peaks and dips, are left out.", "A reflectance is a flat surface's at normal incidence, and the colour is that of its mirror reflection in daylight. They and ε are means over polarisations. The film is free-standing and has that mean ε, and the sunlight is AM1.5G. The sphere is far smaller than the wavelength, and a value for a range is a mean over photon energy.", "r²SCAN misplaces the f levels of La, so the transitions from or to them are unreliable.", "The lowest plasmon is taken as the first energy at which ε₁ rises through zero with an ε₂ under 2, or under 5 if that zero is sharp. The strongest peak of energy loss can lie far higher. Over 8 eV ε₁ often grazes zero, so the plasmon can be many eV wide, and another zero could have counted. Its energy hasn't been tested against measurement."], "structure": {"cell": {"a": 7.712, "c": 3.873}, "sites": [["Ca", "2c", "1/3", "2/3", 0], ["La", "1a", 0, 0, 0], ["Zn", "6k", 0.337, 0, 0.5]], "relaxed_in": "r²SCAN", "starting_structure": "a calculated one from the Alexandria database"}, "values": {"unscreened_plasma_energy_of_free_electrons_eV": 4.55, "least_unscreened_plasma_energy_over_polarisations_eV": 3.99, "polarisation_of_plasmon_and_onset": "along c", "lowest_plasmon_eV": 11.94, "interband_onset_eV": null, "reflectance_percent": {"450 nm": 64, "550 nm": 67, "633 nm": 77, "650 nm": 78}, "permittivity_at_633_nm": {"ε1": -14, "ε2": 7.8}, "interband_ε2": {"0.5 eV": 101, "0.75 eV": 50, "1 eV": 42, "1.25 eV": 27, "1.5 eV": 17, "2 eV": 7.1, "3 eV": 3.8, "5 eV": 7.0}, "plasmonic_quality_−ε1/ε2_at_633_nm": 1.8, "colour_CIELAB": {"L*": 87, "a*": 3, "b*": 4, "C*": 6}, "sunlight_absorbed_by_an_opaque_piece_percent": 25, "daylight_through_a_10_nm_film_percent": 43, "width_of_hyperbolic_range_eV": 0.0, "absorption_of_a_small_sphere_in_water_um2_per_um3": {"400 to 700 nm": 34, "700 to 1350 nm": 3.5}, "mean_interband_ε2_from_800_to_2500_nm": 42}, "ground_state": {"method": "r²SCAN", "program": "dft", "energy_above_hull_meV_per_atom": 28, "magnetic_order": "none"}, "notes_on_the_results": {"notes": ["The free electrons' plasma energy is 4.55 eV (4.0 across c and 5.5 along c). The plasmon is given for light polarised along c, where the crystal conducts best. That polarisation's ε₁ first rises through zero at 4.27 eV, but with an ε₂ of 4.1 that is too damped to count as a plasmon. With such a loss a zero counts only if its width is under a fifth of its energy, and this one's width is 3.17 eV. The lowest zero that is sharp, or has little loss, is the plasmon at 11.94 eV.", "Up to 8 eV, the mean ε₂ of the transitions between bands has a local peak of 7.1 at 4.9 eV. For light polarised along c, the ε₂ of the transitions between bands is already over 1 at 0.3 eV, the lowest energy that is looked at, so no onset is given. A clear window, in which it stays under 1 just above the plasmon, is looked for only where the plasmon lies under 5 eV.", "At 633 nm, by axis, ε is −16 + 8.0i across c and −8.8 + 7.4i along c. Depending on the polarisation, it reflects 82% across c and 69% along c, a contrast of 13 points.", "Between 0.5 and 5 eV, a small sphere of it in water absorbs with its most prominent peak at 3.22 eV, where its cross-section for each volume is 110 μm² per μm³ and ε is −3.0 + 2.4i for the polarisation that absorbs most. The sphere's plasmon needs ε₁ near −3.5 and a small ε₂.", "From 3.59 eV to 4.27 eV, ε₁ is negative for one polarisation and positive for another, and that is the widest of several such stretches. But to count as hyperbolic it has to be larger in size than ε₂ in both, and no such range is 0.05 eV wide. Within that stretch it comes nearest at 3.79 eV, where ε is 1.4 + 3.1i across c and −1.8 + 4.2i along c."]}, "run_times": {"this_property": ["r²SCAN single point with independent-particle optics (9 atoms, 396 k-points, 133 bands, k·p interpolation between the k-points): 71 s on 4 vCPUs (AMD EPYC)."]}}